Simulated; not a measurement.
{"formula": "Mg3FePd12", "space_group": "P4/mmm", "property": "electric field gradients and quadrupole couplings", "method": {"name": "r²SCAN", "program": "our DFT code", "known_error": "In our tests on 74 crystals, none a known magnet or with a U, 83 quadrupole couplings lay typically 10% from the measured ones, but small ones can be far off, and in four salts with nearly degenerate d orbitals Fe's Mössbauer splittings were mostly 1.6 to 3 times too large."}, "notes": ["The gradients are for atoms at rest. Vzz is the tensor's principal value of largest size. A coupling is the size of eQVzz/h, for the isotope's tabulated quadrupole moment Q (Stone, IAEA, INDC(NDS)-0833, 2021). A site's number counts its element's sites in the structure's order.", "The gradients are those of the magnetic state, whose order, uneven filling of the orbitals or slight distortion can give a site a gradient or an asymmetry that the structure's symmetry forbids. Where it makes a site's atoms differ, the largest is given. An NQR line leaves out the hyperfine field of that order, which would split it.", "The remaining notes are on the crystal's structure and ground state.", "r²SCAN puts the magnetic metals Cr, Fe and Co too low in energy beside many of their compounds, so one that has been made can seem unstable, most of all where that element is among its competing phases.", "r²SCAN can give a metal moments that are too large, or that the real one lacks, and can choose the wrong order."], "caution": "Some of these results are doubtful; see the notes after them.", "structure": {"cell": {"a": 3.912, "c": 15.667}, "sites": [["Mg", "1a", 0, 0, 0], ["Mg", "2g", 0, 0, 0.2525], ["Fe", "1b", 0, 0, 0.5], ["Pd", "1c", 0.5, 0.5, 0], ["Pd", "1d", 0.5, 0.5, 0.5], ["Pd", "2h", 0.5, 0.5, 0.2535], ["Pd", "4i", 0, 0.5, 0.1266], ["Pd", "4i", 0, 0.5, 0.3807]], "relaxed_in": "r²SCAN", "starting_structure": "a calculated one from the Alexandria database"}, "values": {"sites": {"Mg1": {"Vzz_1e21_V_per_m2": 0.06, "asymmetry": 0.0, "Vzz_axis": "along c", "isotope": "25Mg", "quadrupole_coupling_size_MHz": 0.266, "highest_NQR_line_MHz": 0.08}, "Mg2": {"Vzz_1e21_V_per_m2": 0.07, "asymmetry": 0.0, "Vzz_axis": "along c", "isotope": "25Mg", "quadrupole_coupling_size_MHz": 0.351, "highest_NQR_line_MHz": 0.105}, "Fe": {"Vzz_1e21_V_per_m2": -0.54, "asymmetry": 0.0}, "Pd1": {"Vzz_1e21_V_per_m2": -4.5, "asymmetry": 0.0, "isotope": "105Pd", "quadrupole_coupling_size_MHz": 71.9, "highest_NQR_line_MHz": 21.6}, "Pd2": {"Vzz_1e21_V_per_m2": -2.52, "asymmetry": 0.0, "isotope": "105Pd", "quadrupole_coupling_size_MHz": 40.3, "highest_NQR_line_MHz": 12.1}, "Pd3": {"Vzz_1e21_V_per_m2": -3.91, "asymmetry": 0.0, "isotope": "105Pd", "quadrupole_coupling_size_MHz": 62.4, "highest_NQR_line_MHz": 18.7}, "Pd4": {"Vzz_1e21_V_per_m2": -3.79, "asymmetry": 0.44, "isotope": "105Pd", "quadrupole_coupling_size_MHz": 60.5, "highest_NQR_line_MHz": 17.5}, "Pd5": {"Vzz_1e21_V_per_m2": -3.56, "asymmetry": 0.2, "isotope": "105Pd", "quadrupole_coupling_size_MHz": 56.9, "highest_NQR_line_MHz": 16.9}}}, "ground_state": {"method": "r²SCAN", "program": "our DFT code", "energy_above_hull_meV_per_atom": 11, "magnetic_order": "ferromagnetic", "kind_of_order_is_decided_in_this_method": false}, "notes_on_the_results": {"notes": ["The gradient at Pd1, Pd2, Pd3, Pd4 and Pd5 is what is left of large parts that cancel. In our repeats of gradients over 0.3 × 10²¹ V/m² that passed our other checks, our DFT code's and VASP's sizes differed by over a quarter at 3 of 36 sites of Pd and 12 of 55 of Pt.", "At Fe, Pd1, Pd2, Pd3, Pd4 and Pd5, a coarser mesh of k-points may change the gradient by up to a quarter, or by 0.04 × 10²¹ V/m² where it is small.", "The remaining notes are on the crystal's structure and ground state.", "The magnetic order is undecided, since the lowest states are too close to rank with confidence."]}, "run_times": {"this_property": ["Our DFT code, r²SCAN single point with electric field gradients, 2 runs (16 atoms, spin-polarised): 48 s (392 k-points) and 57 s (768 k-points) on 16 vCPUs (AMD EPYC)."]}}